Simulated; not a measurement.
{"formula": "TlMnAlF6", "space_group": "Imma", "property": "Bader charges", "method": {"name": "r²SCAN+U (U = 1.7 eV on Mn), with Bader's analysis of the density", "program": "our DFT code", "known_error": "In our tests on over 100 crystals, our DFT code's and VASP's mean charges of an element differed by 0.01 e in the median, and by about 0.3 e at most, in perchlorates, where our DFT code's match a calculation with all the electrons."}, "notes": ["Sites are numbered by element in the order of the structure's list, and are given only where an element's atoms differ by 0.05 e or more.", "A Bader charge is not an oxidation state: in a salt it's usually smaller, and in an alloy it also counts how the atoms share the space.", "Our own script averages the atoms' charges, and gives any maximum of the density on a bond between two like atoms of a non-metal or metalloid to those atoms.", "The values leave out spin–orbit coupling.", "The remaining notes are on the crystal's structure and ground state.", "In our tests on five chlorides and bromides, the gap in r²SCAN with a U was up to 1.5 eV too narrow. We have tested no fluoride, whose gap may be several eV too narrow.", "With spin–orbit coupling a gap in r²SCAN+U is usually too narrow, so it needn't be nearer the real one than the gap without.", "r²SCAN+U can choose the wrong magnetic order, or give one to a crystal that really has none."], "values": {"mean_charges_e": {"Tl": 0.92, "Mn": 1.66, "Al": 2.64, "F": -0.87}, "charges_of_unlike_sites_e": {"F1": -0.9, "F2": -0.83, "F3": -0.87}, "mean_basin_volumes_Å3": {"Tl": 32.8, "Mn": 9.9, "Al": 3.0, "F": 14.3}}, "structure": {"cell": {"a": 7.143, "b": 7.284, "c": 10.087}, "sites": [["Tl", "4e", 0, 0.25, 0.6283], ["Mn", "4a", 0, 0, 0], ["Al", "4c", 0.25, 0.25, 0.25], ["F", "4e", 0, 0.25, 0.2773], ["F", "4e", 0, 0.25, 0.8984], ["F", "16j", 0.2264, 0.0754, 0.1258]], "relaxed_in": "r²SCAN+U (U = 1.7 eV on Mn)", "starting_structure": "a guess, made by putting other elements into another crystal's structure, and relaxing or resizing it with learned potentials"}, "ground_state": {"method": "r²SCAN+U", "program": "our DFT code", "energy_above_hull_meV_per_atom": 0, "magnetic_order": "antiferromagnetic"}, "run_times": {"this_property": ["Our DFT code, r²SCAN+U single point with Bader charges (18 atoms, 144 k-points, spin-polarised): 16 s on 16 vCPUs (AMD EPYC)."]}}